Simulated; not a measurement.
{"formula": "NbO2", "space_group": "P2_1/c", "property": "point defect", "of": {"defect": "Nb vacancy"}, "method": {"name": "HSE06 supercell at one k-point, with the atoms held where r²SCAN left them after a search in PBEsol, and corrected for its size", "program": "VASP 6.6.1, with our DFT code for the band gap and the permittivities, and pydefect 0.10.1 for the correction", "known_error": "This sort of defect wasn't checked systematically, but donors' levels deeper than 0.1 eV were 0.3 eV from measured ones on average, and anion vacancies' 0.5 eV."}, "notes": ["Charges from +3 to −1 were calculated, in a supercell of 72 atoms whose images lie 9.7 Å apart. There, at one mean-value k-point, away from Γ, VASP relaxed 14 defect structures with PBEsol, and then, with r²SCAN, the best at each charge that the defect held. A relaxation stops, often at its first step in the second functional, once it is predicted to gain under 4 meV more in the first or 8 meV in the second, and that gain is counted. One that runs out of steps may have up to 50 meV left. The size correction (after Kumagai and Oba) uses a static permittivity of 20 to 34 by axis."], "caution": "Some of these results are doubtful; see the notes after them.", "values": {"host_band_gap_eV": 1.18, "stable_charges": null, "transition_levels": [{"charges": "+1/-1", "above_valence_band_eV": null, "below_conduction_band_eV": null}]}, "structure": {"cell": {"a": 5.692, "b": 4.845, "c": 5.7, "beta": 116.53}, "sites": [["Nb", "4e", 0.2309, 0.0227, 0.2156], ["O", "4e", 0.1242, 0.7281, 0.404], ["O", "4e", 0.4045, 0.1997, 0.6083]], "relaxed_in": "r²SCAN", "starting_structure": "a calculated one from the Open Quantum Materials Database"}, "ground_state": {"method": "r²SCAN", "program": "our DFT code", "energy_above_hull_meV_per_atom": 0, "magnetic_order": "none"}, "notes_on_the_results": {"notes": ["VASP then ran HSE06 on two of the defect's structures and on the perfect cell, with the atoms held. Those are the states that were stable in r²SCAN or might become so, and the hybrid hasn't tested any other charge. The valence-band top is the perfect cell's highest level, moved by r²SCAN's step from its k-point to the true top, and the gap of 1.2 eV is HSE06's by our DFT code.", "The study in r²SCAN has these doubts. A separate search, for the crystal's doping limits, found this defect lower, with a formation energy at the valence-band top of 4.47 eV at a charge of −3. So which charges are stable isn't settled, nor is any level or energy that this undercuts. The hybrid ran only on its structures, so a level beside a charge of −3 isn't settled here either.", "As the Fermi level rises through the gap, the defect's charge seems to go from +1 to −1. (+1/−1) isn't settled: at a charge of 0, not every starting structure settled in the search for a distortion that traps its electron. Whatever that state's energy, the charges +1 and −1 cross 0.91 eV above the valence-band top and 0.27 eV below the conduction-band bottom, so the donor level is at least that deep. The charge of −1 may not be stable at all, since the state at a charge of 0 may lie lower.", "Counting from the valence-band top, the study from r²SCAN's energies, in the same gap, has (+1/−1) unsettled at 0.93 eV.", "At a charge of +1, its 6 nearest O (at first 1.92 to 2.18 Å away) move by up to 0.3 Å outwards. At a charge of −1, its 6 nearest O (at first 1.92 to 2.18 Å away) move by up to 0.3 Å outwards and 0.1 Å inwards.", "At a charge of −1, HSE06 leaves a force of 0.9 eV/Å, net of any in the perfect cell, on an atom, so that state might gain up to some tenths of an eV by relaxing.", "Not every starting structure settled in the search for a distortion that traps an electron at a charge of +1, so a lower state at a charge of 0 may have been missed.", "Another form of this crystal is 1 meV per atom lower, so this one may be unstable to a distortion that this supercell can't hold.", "The remaining notes are on the crystal's structure and ground state.", "In r²SCAN, a gap as narrow as this crystal's is often half the real one, or less."]}, "run_times": {"this_property": ["Our DFT code, r²SCAN single point (12 atoms, 64 k-points): 7 s on 4 vCPUs (AMD EPYC).", "Our DFT code, HSE06 single point with band energies (12 atoms, 126 k-points, bands at 3 k-points): 90 s on 16 vCPUs (AMD EPYC).", "Our DFT code, r²SCAN single point with band energies (12 atoms, 126 k-points, bands at 4 k-points): 9 s on 4 vCPUs (AMD EPYC).", "Our DFT code, r²SCAN DFPT Γ-point phonons, permittivity and Born charges with their ground state (12 atoms, 160 k-points, further k-points of its own for the field's response): 63 s on 16 vCPUs (AMD EPYC).", "pydefect, finite-size charge corrections, 15 runs: 2 to 3 s each on 4 vCPUs (AMD EPYC), summing to 37 s.", "Its runs, timed or not, include those on the perfect crystal, and the semilocal search for the defect's structures."]}}